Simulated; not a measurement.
{"formula": "CaMnRuAs2", "space_group": "I-4m2", "property": "magnetic moments under pressure", "method": {"name": "r²SCAN, from cells of slightly less and more volume with the shape and atoms relaxed, at 0 K", "program": "dft", "known_error": "In our tests of r²SCAN on three strongly magnetic metals, the net moment's fall with pressure was within 12% of the measured one in two of them, but three times too small in YFe₂, and in 29 crystals whose d ln m/d ln V was 1 or more, another meta-GGA found no magnetic order in half, and typically differed by a factor of two in the rest."}, "notes": ["The remaining notes are on the crystal's structure and ground state.", "r²SCAN can give a metal moments that are too large, or that the real one lacks, and can choose the wrong order."], "caution": "The crystal's structure or ground state is in some doubt; see the notes after the results.", "values": {"log_moment_slope_with_log_volume": 0.59, "hydrostatic_bulk_modulus_GPa": 68.2}, "structure": {"cell": {"a": 3.974, "c": 11.78}, "sites": [["Ca", "2a", 0, 0, 0], ["Mn", "2c", 0, 0.5, 0.25], ["Ru", "2d", 0, 0.5, 0.75], ["As", "4e", 0, 0, 0.3734]], "relaxed_in": "r²SCAN", "starting_structure": "a calculated one from the Alexandria database"}, "ground_state": {"method": "r²SCAN", "program": "dft", "energy_above_hull_meV_per_atom": 128, "magnetic_order": "antiferromagnetic"}, "notes_on_the_results": {"notes": ["With 2% less and more volume (steps of 0.02 in ln V), and the shape and atoms relaxed, in the same magnetic order, the pressure changes by +1.38 and −1.35 GPa, which is a bulk modulus of 68.2 GPa. Each 1% of volume changes a by 0.12% and c by 0.75%.", "The integral of the spin density's size, which is 0.85 μB per atom, changes by −1.23% when squeezed and by +1.13% when stretched, so d ln m/d ln V is 0.59.", "The remaining notes are on the crystal's structure and ground state.", "In its magnetic order, a distortion strains the crystal by up to 0.3% and shifts atoms by up to 0.02 Å, which is averaged out in the structure that is given."]}, "run_times": {"this_property": ["r²SCAN relaxation in a fixed cell, 9 runs (10 atoms, 525 k-points, spin-polarised): from 50 s (2 steps) to 2.3 min (4 steps) on 16 vCPUs, summing to 13 min."]}}